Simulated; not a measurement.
{"material": "amorphous P₀.₈Hf₀.₂O₁.₇₅N₀.₄₄ on 3C-SiC", "family": "amorphous insulators on silicon, germanium and other cubic channels", "design": {"channel": "3C-SiC", "host": "P", "guest": "Hf", "share": 0.2, "nitrogen": 0.2}, "what": "one periodic stack of amorphous P₀.₈Hf₀.₂O₁.₇₅N₀.₄₄ and 3C-SiC(001), with two interfaces", "formula": "Hf6C60N16O68P24Si70", "method": "A stack is periodic, with two abrupt interfaces on 3C-SiC(001), and has no native oxide, interlayer, hydrogen or fixed charge. Both of the channel's faces end in Si. The insulator has just enough extra anions to take the electrons of the faces' cut bonds. The insulator was melted and quenched between the faces by the learned potential PET-MAD, with every mass set to 25 u, under restraints that keep the channel whole, its back bonds free of anions, the anions apart and the film unpolarised. Then r²SCAN relaxed it for up to about eight steps at one k-point, with the channel's inner planes held, and lined up the two sides by the potentials at their atoms. The insulator's edges are medians over 4 cells of the glass alone, which PET-MAD quenched and r²SCAN relaxed. They are from PBE0 with 1/ε∞ of exact exchange, in one snapshot of PET-MAD's zero-point and 300 K vibrations. The channel's edges are HSE06's at r²SCAN's lattice, with the valence edge raised as spin–orbit coupling raises r²SCAN's. The code is our DFT code, but for the channel's lattice and spin–orbit shift and the glass's ε∞, which are VASP's.", "check_against_measurements": {"summary": "This method failed its check, against internal photoemission from one group on 12 channels and photoemission from seven groups on silicon. Between channels, a change in the insulator's conduction edge over the channel's valence edge was 0.68 eV off (root mean square), where 0.5 was allowed and predicting no change gives 0.70. A change of insulator was 0.69 eV off for electrons, against 0.64, and 0.87 for holes, against 0.92. Without silica, both were about twice as far off as predicting no change. Against internal photoemission, the conduction edges of insulators other than silica lay 0.5 eV too low on silicon, on average, and 0.5 eV too high on germanium. Barriers for holes were 0.7 eV too high on average, and Al₂O₃'s and HfO₂'s on silicon 0.9 to 2.3 eV too high. Nine of the alloy channels weren't compared, SiGe among them. The channel's gap, which the barrier for electrons subtracts, is unchecked, as are the density, the permittivity and the bonds.", "properties": {}}, "caveats": ["The potential feels no long-range field, and it sets where the ions near the interface end up, and so the interface's dipole. Melting eight pairs again in r²SCAN moved their mean barriers by up to 0.7 eV, and the standard errors leave that out.", "A stack has a gap if r²SCAN gives it over 0.3 eV at its one k-point. The others are averaged in, and the mean is unsound if they are the majority.", "By our own rule, a cell is partly crystallised if its cations' strongest Bragg peak is over half a perfect crystal's. Glassy ones have 0.15 to 0.4 of it, and some lie between.", "The hybrid's gaps of these glasses can miss those of real films by about 2 eV either way. Silica's is 9.9 eV against a measured 8.9 (Afanas'ev and Stesmans, 2000)."], "this_stack": {"electron_barrier_ev": null, "hole_barrier_ev": null, "r2scan_gap_at_one_k_point_ev": 0.023}, "mean_of_all_stacks": {"electron_barrier_ev": null, "hole_barrier_ev": null, "percent_with_a_gap": 10.0}, "partly_crystallised": false, "strongest_bragg_peak_of_the_cations": 0.217, "mean_atom_of_the_channel_faces": {"bonds_to_insulator_anions": 2.05, "bonds_to_insulator_cations": 0.0, "bonds_along_the_face": 0.0, "share_with_under_four_bonds": 0.0}, "largest_force_left_ev_angstrom": 0.265, "quench_ps": 14.1, "structure_from_learned_potential": {"lattice_angstrom": [[8.708, 4.354, 0.0], [-4.354, 8.708, 0.0], [0.0, 0.0, 33.106]], "sites_fractional": [["Si", 0.9999, 0.9971, 0.3921], ["Si", 0.3093, 0.0989, 0.3931], ["Si", 0.1849, 0.399, 0.3932], ["Si", 0.4921, 0.486, 0.4045], ["Si", 0.4361, 0.818, 0.3975], ["Si", 0.7177, 0.9028, 0.3913], ["Si", 0.6022, 0.1987, 0.3938], ["Si", 0.8942, 0.2988, 0.3936], ["Si", 0.7845, 0.5961, 0.3916], ["Si", 0.0621, 0.6904, 0.392], ["C", 0.246, 0.247, 0.3626], ["C", 0.3572, 0.9487, 0.3618], ["C", 0.4452, 0.6514, 0.3675], ["C", 0.5448, 0.35, 0.364], ["C", 0.6549, 0.0511, 0.3608], ["C", 0.751, 0.7502, 0.3593], ["C", 0.8438, 0.4465, 0.3607], ["C", 0.9521, 0.149, 0.3617], ["C", 0.0465, 0.8474, 0.3601], ["C", 0.1384, 0.5505, 0.3615], ["Si", 0.0999, 0.1989, 0.3285], ["Si", 0.2028, 0.8973, 0.329], ["Si", 0.2981, 0.6027, 0.3314], ["Si", 0.399, 0.3006, 0.3297], ["Si", 0.5041, 0.0006, 0.328], ["Si", 0.5953, 0.6988, 0.3298], ["Si", 0.6933, 0.3987, 0.3292], ["Si", 0.8018, 0.1009, 0.3281], ["Si", 0.898, 0.7991, 0.3268], ["Si", 0.9933, 0.498, 0.3279], ["C", 0.15, 0.05, 0.2959], ["C", 0.45, 0.15, 0.2959], ["C", 0.35, 0.45, 0.2959], ["C", 0.65, 0.55, 0.2959], ["C", 0.55, 0.85, 0.2959], ["C", 0.85, 0.95, 0.2959], ["C", 0.75, 0.25, 0.2959], ["C", 0.05, 0.35, 0.2959], ["C", 0.95, 0.65, 0.2959], ["C", 0.25, 0.75, 0.2959], ["Si", 0.0, 0.0, 0.263], ["Si", 0.3, 0.1, 0.263], ["Si", 0.2, 0.4, 0.263], ["Si", 0.5, 0.5, 0.263], ["Si", 0.4, 0.8, 0.263], ["Si", 0.7, 0.9, 0.263], ["Si", 0.6, 0.2, 0.263], ["Si", 0.9, 0.3, 0.263], ["Si", 0.8, 0.6, 0.263], ["Si", 0.1, 0.7, 0.263], ["C", 0.25, 0.25, 0.2302], ["C", 0.35, 0.95, 0.2302], ["C", 0.45, 0.65, 0.2302], ["C", 0.55, 0.35, 0.2302], ["C", 0.65, 0.05, 0.2302], ["C", 0.75, 0.75, 0.2302], ["C", 0.85, 0.45, 0.2302], ["C", 0.95, 0.15, 0.2302], ["C", 0.05, 0.85, 0.2302], ["C", 0.15, 0.55, 0.2302], ["Si", 0.1, 0.2, 0.1973], ["Si", 0.2, 0.9, 0.1973], ["Si", 0.3, 0.6, 0.1973], ["Si", 0.4, 0.3, 0.1973], ["Si", 0.5, 1.0, 0.1973], ["Si", 0.6, 0.7, 0.1973], ["Si", 0.7, 0.4, 0.1973], ["Si", 0.8, 0.1, 0.1973], ["Si", 0.9, 0.8, 0.1973], ["Si", 1.0, 0.5, 0.1973], ["C", 0.15, 0.05, 0.1644], ["C", 0.45, 0.15, 0.1644], ["C", 0.35, 0.45, 0.1644], ["C", 0.65, 0.55, 0.1644], ["C", 0.55, 0.85, 0.1644], ["C", 0.85, 0.95, 0.1644], ["C", 0.75, 0.25, 0.1644], ["C", 0.05, 0.35, 0.1644], ["C", 0.95, 0.65, 0.1644], ["C", 0.25, 0.75, 0.1644], ["Si", 0.0, 0.0, 0.1315], ["Si", 0.3, 0.1, 0.1315], ["Si", 0.2, 0.4, 0.1315], ["Si", 0.5, 0.5, 0.1315], ["Si", 0.4, 0.8, 0.1315], ["Si", 0.7, 0.9, 0.1315], ["Si", 0.6, 0.2, 0.1315], ["Si", 0.9, 0.3, 0.1315], ["Si", 0.8, 0.6, 0.1315], ["Si", 0.1, 0.7, 0.1315], ["C", 0.25, 0.25, 0.0986], ["C", 0.35, 0.95, 0.0986], ["C", 0.45, 0.65, 0.0986], ["C", 0.55, 0.35, 0.0986], ["C", 0.65, 0.05, 0.0986], ["C", 0.75, 0.75, 0.0986], ["C", 0.85, 0.45, 0.0986], ["C", 0.95, 0.15, 0.0986], ["C", 0.05, 0.85, 0.0986], ["C", 0.15, 0.55, 0.0986], ["Si", 0.1, 0.1995, 0.0657], ["Si", 0.1989, 0.9006, 0.0655], ["Si", 0.2989, 0.6011, 0.0657], ["Si", 0.4005, 0.3001, 0.0655], ["Si", 0.5003, 0.0021, 0.0652], ["Si", 0.6, 0.7014, 0.0659], ["Si", 0.6992, 0.3991, 0.0657], ["Si", 0.7993, 0.0998, 0.0652], ["Si", 0.9003, 0.8001, 0.0655], ["Si", 0.0002, 0.4998, 0.0657], ["C", 0.1491, 0.0495, 0.0325], ["C", 0.4498, 0.1525, 0.0327], ["C", 0.3496, 0.4514, 0.0332], ["C", 0.6491, 0.5513, 0.0336], ["C", 0.5504, 0.8497, 0.0333], ["C", 0.852, 0.9478, 0.0326], ["C", 0.7486, 0.2506, 0.0334], ["C", 0.0506, 0.3501, 0.0333], ["C", 0.9496, 0.6501, 0.0325], ["C", 0.2466, 0.7509, 0.0326], ["Si", 0.9988, 0.0039, 0.9997], ["Si", 0.3005, 0.1008, 0.0006], ["Si", 0.2007, 0.3984, 0.0009], ["Si", 0.4978, 0.5063, 0.0012], ["Si", 0.3988, 0.8044, 0.0014], ["Si", 0.6967, 0.9095, 0.9999], ["Si", 0.6021, 0.1957, 0.9979], ["Si", 0.8987, 0.2989, 0.0018], ["Si", 0.7991, 0.5946, 0.0014], ["Si", 0.0994, 0.6965, 0.9991], ["O", 0.7359, 0.6593, 0.8474], ["P", 0.4899, 0.7155, 0.7295], ["P", 0.7573, 0.5388, 0.6714], ["O", 0.9046, 0.5898, 0.9048], ["P", 0.2734, 0.9426, 0.5742], ["O", 0.0424, 0.315, 0.6598], ["O", 0.775, 0.5226, 0.4893], ["O", 0.515, 0.3991, 0.4533], ["O", 0.8477, 0.4732, 0.634], ["O", 0.6129, 0.0206, 0.839], ["O", 0.3478, 0.199, 0.6419], ["O", 0.0581, 0.5106, 0.762], ["O", 0.2394, 0.539, 0.8139], ["O", 0.4143, 0.4253, 0.9135], ["N", 0.0464, 0.8471, 0.9706], ["N", 0.1141, 0.8609, 0.5631], ["O", 0.9235, 0.6421, 0.4158], ["N", 0.0029, 0.3643, 0.579], ["P", 0.5473, 0.1952, 0.5348], ["O", 0.14, 0.5044, 0.8874], ["O", 0.5765, 0.8509, 0.8956], ["O", 0.2553, 0.231, 0.8549], ["O", 0.5852, 0.8568, 0.4176], ["P", 0.568, 0.3924, 0.925], ["P", 0.2038, 0.8827, 0.4465], ["O", 0.6122, 0.4578, 0.663], ["N", 0.1603, 0.0197, 0.4209], ["P", 0.1044, 0.7739, 0.5211], ["P", 0.444, 0.3623, 0.4928], ["O", 0.0577, 0.2143, 0.7765], ["N", 0.9506, 0.7286, 0.5091], ["Hf", 0.3146, 0.4209, 0.8617], ["O", 0.627, 0.0084, 0.7645], ["O", 0.3719, 0.8257, 0.7384], ["O", 0.6384, 0.2858, 0.9018], ["O", 0.8744, 0.8609, 0.9095], ["P", 0.9404, 0.3503, 0.6201], ["O", 0.9504, 0.1537, 0.9792], ["P", 0.3312, 0.2162, 0.5985], ["O", 0.1661, 0.6172, 0.6012], ["P", 0.4608, 0.4462, 0.6846], ["N", 0.7961, 0.4672, 0.795], ["O", 0.4832, 0.435, 0.8315], ["O", 0.8234, 0.7237, 0.7798], ["P", 0.0794, 0.0607, 0.7821], ["N", 0.9449, 0.626, 0.5502], ["P", 0.9608, 0.1752, 0.6703], ["O", 0.4317, 0.1962, 0.4988], ["P", 0.4983, 0.9065, 0.858], ["O", 0.8845, 0.869, 0.6962], ["O", 0.8518, 0.4481, 0.9797], ["P", 0.1209, 0.61, 0.7939], ["O", 0.5221, 0.6285, 0.7661], ["O", 0.8161, 0.4565, 0.7096], ["O", 0.8591, 0.9487, 0.4164], ["O", 0.4467, 0.6557, 0.9796], ["Hf", 0.9196, 0.3641, 0.7531], ["O", 0.3482, 0.9507, 0.9789], ["N", 0.1517, 0.7555, 0.7773], ["O", 0.9437, 0.985, 0.7792], ["O", 0.0311, 0.4586, 0.4973], ["P", 0.0264, 0.8806, 0.9207], ["O", 0.2308, 0.1015, 0.5794], ["Hf", 0.5818, 0.4321, 0.7827], ["O", 0.3207, 0.4577, 0.4152], ["O", 0.6695, 0.1139, 0.5289], ["O", 0.6338, 0.5401, 0.9248], ["O", 0.6459, 0.5587, 0.4152], ["P", 0.0337, 0.6137, 0.8815], ["N", 0.4066, 0.1218, 0.7994], ["O", 0.499, 0.3891, 0.7279], ["O", 0.1505, 0.547, 0.978], ["P", 0.909, 0.5543, 0.5066], ["O", 0.249, 0.2502, 0.9786], ["O", 0.0408, 0.3462, 0.4161], ["N", 0.9952, 0.6229, 0.8311], ["O", 0.5559, 0.3624, 0.5286], ["O", 0.3585, 0.8573, 0.443], ["Hf", 0.1499, 0.4797, 0.5495], ["O", 0.4374, 0.6249, 0.6947], ["O", 0.4771, 0.1767, 0.5769], ["O", 0.3119, 0.4299, 0.5026], ["Hf", 0.7797, 0.8867, 0.7474], ["O", 0.7501, 0.245, 0.4165], ["P", 0.8298, 0.6146, 0.8137], ["O", 0.0152, 0.7963, 0.6344], ["O", 0.1476, 0.7433, 0.4316], ["O", 0.4545, 0.1444, 0.416], ["N", 0.2771, 0.8631, 0.6172], ["O", 0.1831, 0.9993, 0.7496], ["P", 0.5673, 0.0982, 0.799], ["O", 0.6164, 0.7967, 0.7175], ["O", 0.8551, 0.2114, 0.634], ["O", 0.4759, 0.8, 0.8271], ["P", 0.1485, 0.7697, 0.6064], ["O", 0.0879, 0.0134, 0.9115], ["N", 0.0449, 0.043, 0.6638], ["P", 0.208, 0.8367, 0.7401], ["O", 0.7467, 0.7406, 0.9752], ["O", 0.3782, 0.9281, 0.5428], ["Hf", 0.7233, 0.7146, 0.9077], ["O", 0.1585, 0.0324, 0.8221], ["O", 0.1462, 0.8991, 0.4894], ["P", 0.0263, 0.8862, 0.6747], ["O", 0.894, 0.1928, 0.7118], ["N", 0.5522, 0.3576, 0.9744], ["O", 0.2883, 0.3515, 0.5801], ["N", 0.1448, 0.8098, 0.6981], ["O", 0.6482, 0.2327, 0.793], ["N", 0.3693, 0.9973, 0.8713], ["P", 0.3099, 0.0932, 0.8378], ["O", 0.102, 0.753, 0.8963], ["O", 0.2142, 0.6661, 0.5191], ["N", 0.6505, 0.0497, 0.9757]]}, "structure_after_r2scan": {"lattice_angstrom": [[8.708, 4.354, 0.0], [-4.354, 8.708, 0.0], [0.0, 0.0, 33.106]], "sites_fractional": [["Si", 0.9997, 0.9971, 0.3921], ["Si", 0.3115, 0.1005, 0.3926], ["Si", 0.1883, 0.3998, 0.3934], ["Si", 0.4944, 0.4884, 0.4018], ["Si", 0.4375, 0.8159, 0.3954], ["Si", 0.7177, 0.9028, 0.3908], ["Si", 0.6038, 0.1995, 0.3935], ["Si", 0.8966, 0.2996, 0.3934], ["Si", 0.7854, 0.5961, 0.3908], ["Si", 0.0626, 0.6922, 0.3926], ["C", 0.2471, 0.2481, 0.3625], ["C", 0.3575, 0.9492, 0.3615], ["C", 0.4469, 0.6508, 0.3664], ["C", 0.5463, 0.3499, 0.3634], ["C", 0.6553, 0.0516, 0.3607], ["C", 0.7521, 0.7503, 0.359], ["C", 0.8451, 0.4463, 0.3606], ["C", 0.9534, 0.1495, 0.3618], ["C", 0.0485, 0.8477, 0.3605], ["C", 0.141, 0.5524, 0.3624], ["Si", 0.1006, 0.1994, 0.3285], ["Si", 0.2032, 0.8979, 0.3288], ["Si", 0.2986, 0.6028, 0.3309], ["Si", 0.3996, 0.3006, 0.3295], ["Si", 0.5046, 0.0011, 0.3279], ["Si", 0.5971, 0.6994, 0.3292], ["Si", 0.695, 0.3986, 0.329], ["Si", 0.8024, 0.1011, 0.3281], ["Si", 0.8993, 0.7993, 0.3268], ["Si", 0.995, 0.499, 0.3282], ["C", 0.15, 0.05, 0.2959], ["C", 0.45, 0.15, 0.2959], ["C", 0.35, 0.45, 0.2959], ["C", 0.65, 0.55, 0.2959], ["C", 0.55, 0.85, 0.2959], ["C", 0.85, 0.95, 0.2959], ["C", 0.75, 0.25, 0.2959], ["C", 0.05, 0.35, 0.2959], ["C", 0.95, 0.65, 0.2959], ["C", 0.25, 0.75, 0.2959], ["Si", 0.0, 0.0, 0.263], ["Si", 0.3, 0.1, 0.263], ["Si", 0.2, 0.4, 0.263], ["Si", 0.5, 0.5, 0.263], ["Si", 0.4, 0.8, 0.263], ["Si", 0.7, 0.9, 0.263], ["Si", 0.6, 0.2, 0.263], ["Si", 0.9, 0.3, 0.263], ["Si", 0.8, 0.6, 0.263], ["Si", 0.1, 0.7, 0.263], ["C", 0.25, 0.25, 0.2302], ["C", 0.35, 0.95, 0.2302], ["C", 0.45, 0.65, 0.2302], ["C", 0.55, 0.35, 0.2302], ["C", 0.65, 0.05, 0.2302], ["C", 0.75, 0.75, 0.2302], ["C", 0.85, 0.45, 0.2302], ["C", 0.95, 0.15, 0.2302], ["C", 0.05, 0.85, 0.2302], ["C", 0.15, 0.55, 0.2302], ["Si", 0.1, 0.2, 0.1973], ["Si", 0.2, 0.9, 0.1973], ["Si", 0.3, 0.6, 0.1973], ["Si", 0.4, 0.3, 0.1973], ["Si", 0.5, 1.0, 0.1973], ["Si", 0.6, 0.7, 0.1973], ["Si", 0.7, 0.4, 0.1973], ["Si", 0.8, 0.1, 0.1973], ["Si", 0.9, 0.8, 0.1973], ["Si", 1.0, 0.5, 0.1973], ["C", 0.15, 0.05, 0.1644], ["C", 0.45, 0.15, 0.1644], ["C", 0.35, 0.45, 0.1644], ["C", 0.65, 0.55, 0.1644], ["C", 0.55, 0.85, 0.1644], ["C", 0.85, 0.95, 0.1644], ["C", 0.75, 0.25, 0.1644], ["C", 0.05, 0.35, 0.1644], ["C", 0.95, 0.65, 0.1644], ["C", 0.25, 0.75, 0.1644], ["Si", 0.0, 0.0, 0.1315], ["Si", 0.3, 0.1, 0.1315], ["Si", 0.2, 0.4, 0.1315], ["Si", 0.5, 0.5, 0.1315], ["Si", 0.4, 0.8, 0.1315], ["Si", 0.7, 0.9, 0.1315], ["Si", 0.6, 0.2, 0.1315], ["Si", 0.9, 0.3, 0.1315], ["Si", 0.8, 0.6, 0.1315], ["Si", 0.1, 0.7, 0.1315], ["C", 0.25, 0.25, 0.0986], ["C", 0.35, 0.95, 0.0986], ["C", 0.45, 0.65, 0.0986], ["C", 0.55, 0.35, 0.0986], ["C", 0.65, 0.05, 0.0986], ["C", 0.75, 0.75, 0.0986], ["C", 0.85, 0.45, 0.0986], ["C", 0.95, 0.15, 0.0986], ["C", 0.05, 0.85, 0.0986], ["C", 0.15, 0.55, 0.0986], ["Si", 0.1004, 0.1995, 0.0656], ["Si", 0.1993, 0.9004, 0.0654], ["Si", 0.2992, 0.6009, 0.0657], ["Si", 0.4005, 0.3005, 0.0655], ["Si", 0.5008, 0.0015, 0.0652], ["Si", 0.6003, 0.7008, 0.0661], ["Si", 0.6994, 0.3995, 0.0658], ["Si", 0.7998, 0.0991, 0.0654], ["Si", 0.9008, 0.7995, 0.0656], ["Si", 0.0006, 0.4997, 0.0657], ["C", 0.1501, 0.0498, 0.0325], ["C", 0.45, 0.1518, 0.0326], ["C", 0.35, 0.4513, 0.0332], ["C", 0.6498, 0.5516, 0.0336], ["C", 0.5509, 0.8491, 0.0332], ["C", 0.8529, 0.9478, 0.0326], ["C", 0.7503, 0.2502, 0.0335], ["C", 0.0516, 0.3498, 0.0333], ["C", 0.9505, 0.6502, 0.0327], ["C", 0.2479, 0.7507, 0.0327], ["Si", 0.0003, 0.0039, 0.9999], ["Si", 0.3007, 0.1009, 0.0003], ["Si", 0.2013, 0.3986, 0.001], ["Si", 0.4982, 0.5068, 0.0016], ["Si", 0.3994, 0.8034, 0.0014], ["Si", 0.6994, 0.9038, 0.0004], ["Si", 0.6028, 0.1976, 0.9989], ["Si", 0.9006, 0.299, 0.002], ["Si", 0.8007, 0.5939, 0.002], ["Si", 0.1009, 0.6962, 0.9997], ["O", 0.7588, 0.6579, 0.8473], ["P", 0.527, 0.7145, 0.7339], ["P", 0.7903, 0.5419, 0.6708], ["O", 0.926, 0.5898, 0.9055], ["P", 0.3324, 0.9414, 0.5802], ["O", 0.0751, 0.3163, 0.6651], ["O", 0.8054, 0.5411, 0.4881], ["O", 0.5232, 0.396, 0.4533], ["O", 0.8812, 0.4684, 0.6332], ["O", 0.635, 0.01, 0.8429], ["O", 0.4266, 0.1939, 0.6464], ["O", 0.087, 0.5228, 0.7624], ["O", 0.2656, 0.5377, 0.8147], ["O", 0.4288, 0.4369, 0.9154], ["N", 0.0492, 0.8473, 0.9713], ["N", 0.1656, 0.8715, 0.5671], ["O", 0.9236, 0.6402, 0.4153], ["N", 0.0591, 0.3619, 0.5844], ["P", 0.605, 0.2148, 0.5363], ["O", 0.1654, 0.5114, 0.8891], ["O", 0.5906, 0.8429, 0.8987], ["O", 0.2819, 0.2335, 0.858], ["O", 0.5841, 0.8569, 0.4165], ["P", 0.5794, 0.3941, 0.9266], ["P", 0.2074, 0.8842, 0.4459], ["O", 0.6482, 0.455, 0.6648], ["N", 0.1628, 0.0204, 0.4212], ["P", 0.1539, 0.7892, 0.5251], ["P", 0.4708, 0.3566, 0.4941], ["O", 0.096, 0.221, 0.7745], ["N", 0.9916, 0.7335, 0.5181], ["Hf", 0.3371, 0.4243, 0.8629], ["O", 0.6579, 0.0091, 0.7686], ["O", 0.4076, 0.8239, 0.7415], ["O", 0.6444, 0.2845, 0.9032], ["O", 0.8879, 0.8613, 0.9086], ["P", 0.9825, 0.3487, 0.6239], ["O", 0.949, 0.1532, 0.9794], ["P", 0.401, 0.2165, 0.6037], ["O", 0.198, 0.6235, 0.6014], ["P", 0.4977, 0.4466, 0.6885], ["N", 0.8287, 0.4702, 0.7947], ["O", 0.5089, 0.4381, 0.8345], ["O", 0.8555, 0.7309, 0.7814], ["P", 0.1141, 0.0681, 0.7824], ["N", 0.94, 0.6643, 0.5524], ["P", 0.9937, 0.1731, 0.6738], ["O", 0.4854, 0.1922, 0.5021], ["P", 0.5145, 0.9017, 0.8613], ["O", 0.9187, 0.8678, 0.6978], ["O", 0.8538, 0.4479, 0.9803], ["P", 0.1493, 0.616, 0.796], ["O", 0.5592, 0.6276, 0.7702], ["O", 0.8583, 0.4674, 0.7086], ["O", 0.8587, 0.9483, 0.4161], ["O", 0.4481, 0.6556, 0.9795], ["Hf", 0.9541, 0.3733, 0.7528], ["O", 0.3506, 0.9508, 0.9791], ["N", 0.1857, 0.763, 0.7815], ["O", 0.9781, 0.993, 0.7785], ["O", 0.0536, 0.4707, 0.5094], ["P", 0.0381, 0.8834, 0.9218], ["O", 0.2995, 0.1018, 0.585], ["Hf", 0.6141, 0.4271, 0.7871], ["O", 0.3261, 0.4574, 0.4155], ["O", 0.7384, 0.1545, 0.5297], ["O", 0.6535, 0.5376, 0.9265], ["O", 0.6467, 0.5592, 0.4147], ["P", 0.0565, 0.6173, 0.8831], ["N", 0.4349, 0.1218, 0.803], ["O", 0.543, 0.3881, 0.7308], ["O", 0.1511, 0.5469, 0.9784], ["P", 0.9309, 0.5653, 0.5107], ["O", 0.25, 0.2505, 0.9787], ["O", 0.0432, 0.3479, 0.4163], ["N", 0.0218, 0.6263, 0.8325], ["O", 0.5861, 0.3802, 0.5286], ["O", 0.3569, 0.8427, 0.4405], ["Hf", 0.2047, 0.4693, 0.5571], ["O", 0.4752, 0.6224, 0.699], ["O", 0.543, 0.187, 0.579], ["O", 0.3321, 0.4069, 0.5067], ["Hf", 0.812, 0.8933, 0.7493], ["O", 0.7519, 0.2464, 0.416], ["P", 0.8583, 0.6181, 0.8143], ["O", 0.058, 0.8011, 0.637], ["O", 0.1284, 0.7524, 0.436], ["O", 0.4557, 0.1456, 0.4159], ["N", 0.325, 0.8584, 0.6223], ["O", 0.2225, 0.003, 0.7517], ["P", 0.5958, 0.0951, 0.8037], ["O", 0.652, 0.7958, 0.7207], ["O", 0.9002, 0.2066, 0.6341], ["O", 0.4853, 0.7956, 0.8307], ["P", 0.1905, 0.7763, 0.6104], ["O", 0.099, 0.0172, 0.9134], ["N", 0.0848, 0.0444, 0.6686], ["P", 0.2446, 0.8398, 0.7441], ["O", 0.7509, 0.7429, 0.9755], ["O", 0.4362, 0.9191, 0.5491], ["Hf", 0.742, 0.7104, 0.9078], ["O", 0.1842, 0.0402, 0.8237], ["O", 0.1803, 0.9063, 0.4921], ["P", 0.0631, 0.887, 0.6792], ["O", 0.9149, 0.1929, 0.713], ["N", 0.5561, 0.3573, 0.9752], ["O", 0.348, 0.3527, 0.5873], ["N", 0.1807, 0.8085, 0.7019], ["O", 0.6778, 0.2295, 0.8], ["N", 0.3894, 0.9978, 0.8748], ["P", 0.3353, 0.0956, 0.8409], ["O", 0.1193, 0.7587, 0.8979], ["O", 0.2445, 0.6667, 0.5211], ["N", 0.6513, 0.0481, 0.9765]]}, "definitions": "The barrier for holes is the channel's valence edge less the insulator's, and that for electrons is the insulator's conduction edge less the channel's. By our own rule, the glass's valence edge passes over one filled level for every 20 anions, which in oxides usually puts it 0.2 to 0.7 eV under the highest, and with nitrogen can put it further. Its conduction edge passes over up to as many empty levels that are spread over fewer than ten atoms.", "notes_on_the_results": {"why_null": "Most of this design's stacks have no gap, so charge can cross their interfaces and pin the line-up. The mean barriers are left null, as are those of each stack with no gap."}, "run_times": ["r²SCAN and HSE06 on the channel's crystal in our DFT code (8 atoms): 9 s on 16 vCPUs (AMD EPYC).", "melt, quench and vibrations of the glass with PET-MAD, 6 runs (111 atoms): 1,717 to 2,786 s each on 4 vCPUs (AMD EPYC).", "r²SCAN relaxation of the glass in our DFT code, 4 runs (111 atoms): 376 to 580 s each on 16 vCPUs (AMD EPYC).", "levels of the glass in our DFT code, once with HSE06 and twice with dielectric-dependent PBE0, 4 runs (111 atoms): 298 to 375 s each on 16 vCPUs (AMD EPYC, Intel Xeon).", "r²SCAN relaxation of the glass in our DFT code, with no result, 2 runs: 558 to 807 s each on 16 vCPUs (AMD EPYC).", "melt and quench of the insulator on the channel with PET-MAD, 10 runs (244 atoms): 829 to 1,654 s each on 16 vCPUs (AMD EPYC, Intel Xeon).", "r²SCAN relaxation of the stack in our DFT code, 10 runs (244 atoms): 167 to 463 s each on 16 vCPUs (AMD EPYC, Intel Xeon)."]}